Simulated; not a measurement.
{"formula": "CuPSe4", "space_group": "C2/c", "property": "large polarons", "method": {"name": "r²SCAN+rVV10, by Fröhlich's model and Feynman's solution of it, from the band masses, the Born charges and the vibrations at Γ, with the response to a field in r²SCAN", "program": "dft", "known_error": "In our tests on six simple semiconductors and halides, the electrons' coupling lay within 20% of the value that follows from measurements in five (listed by Devreese, arXiv:cond-mat/0004497) and was half of it in CuCl (whose measured phonon we took from memory), and holes, edges of d or f bands and compounds of Pb, Bi or Po weren't tested."}, "notes": ["Spin–orbit coupling is left out. Where an edge is made of the levels of Se, other than s levels, it can change that carrier's mass severalfold, and the other values change with the mass.", "Masses are in electron masses, at the polar phonons' energy from each band edge, and α is the Fröhlich coupling. The model leaves out short-range forces, which can trap a carrier whatever its α.", "Here k is in the reciprocal vectors of the cell that is given.", "The remaining notes are on the crystal's structure and ground state.", "r²SCAN+rVV10 puts Cu's and Ag's filled d levels too high, so such a compound's gap is typically 0.6 to 1.1 eV too narrow, and can close."], "caution": "Some of these results are doubtful; see the notes after them.", "values": {"electron_frohlich_coupling": null, "electron_polaron_binding_meV": null, "electron_polaron_mass_m_e": null, "hole_frohlich_coupling": 0.687, "hole_polaron_binding_meV": 16, "hole_polaron_mass_m_e": 1.6, "mean_longitudinal_polar_phonon_meV": 22}, "structure": {"cell": {"a": 12.777, "b": 9, "c": 5.842, "beta": 105.59}, "sites": [["Cu", "4c", 0.25, 0.25, 0], ["P", "4e", 0, 0.7482, 0.25], ["Se", "8f", 0.0992, 0.3743, 0.0601], ["Se", "8f", 0.1354, 0.1288, 0.6717]], "relaxed_in": "r²SCAN+rVV10", "starting_structure": "a calculated one from the Alexandria database"}, "ground_state": {"method": "r²SCAN+rVV10", "program": "dft", "energy_above_hull_meV_per_atom": 45, "magnetic_order": "none"}, "notes_on_the_results": {"notes": ["ε∞ is 9.03 and ε₀ is 11.4, and 1/ε∞ − 1/ε₀, as a mean over directions, is 0.0192. The longitudinal polar modes that screen most lie between 6 and 60 meV. One mean stands for them only roughly.", "Electrons, at Γ: the conductivity mass is 0.73, and α uses ⟨√m⟩² = 1.2. Summed over the polar modes, α is 0.56, and with a mean phonon of 22 meV the length √(ħ/2mω) is 12.1 Å. The polaron is bound by 12.4 meV, and its mass is 0.83. With the band's anisotropy, the coupling adds to the polaron's mass, to first order, as α = 0.72 would in a round band. By direction and band, the masses run from about 0.53 to 7.8 or more, so one mass stands for them only roughly. The conductivity mass and the polaron's mass are unsure, since they depend on how the band is interpolated and averaged between the calculated directions. None of these numbers for the electrons counts as a value, since in r²SCAN+rVV10 another valley at a point near k = (0.28, 0.25, 0.1), or a flat stretch of the band, lies within 0.05 eV of their edge, and the model leaves that out.", "Holes, at a point near k = (1.11, 0, −0.44): the conductivity mass is 1.4, and α uses ⟨√m⟩² = 1.6. Summed over the polar modes, α is 0.69, and with a mean phonon of 23 meV the length √(ħ/2mω) is 10.3 Å. The polaron is bound by 15.7 meV, and its mass is 1.6. With the band's anisotropy, the coupling adds to the polaron's mass, to first order, as α = 0.82 would in a round band. By direction and band, the masses run from about 0.69 to 5.4 or more, so one mass stands for them only roughly.", "Each band within 0.12 eV of an edge is calculated out to 0.4 Å⁻¹ from it, and interpolated smoothly between the calculated directions. The conductivity mass is from the carriers' mean squared speed in those bands, by Boltzmann's weights. Their kT is set to two fifths of the phonons' energy, so that a parabolic band's current would be carried at that energy.", "For the coupling and the range of masses, a band is taken as a parabola in each direction, which understates α and the polaron's mass where it flattens further out. Where it doesn't reach the phonons' energy, the parabola is fitted where it comes nearest to that, and is rough. In the coupling, a split-off band counts by its Boltzmann factor at 300 K, or is left out if it's over 0.04 eV away and flat in some direction. A polaron's mass is the conductivity mass times the factor that Feynman's whole solution gives for the ellipsoid that best fits its band.", "With so narrow a calculated gap, ε∞ and a light band's mass can be far off, and the polarons' values with them.", "The remaining notes are on the crystal's structure and ground state.", "The crystal's relaxation began in space group P-1 with 12 atoms in the primitive cell, and ended within 0.03 Å of the higher symmetry of space group C2/c."]}, "run_times": {"this_property": ["r²SCAN+rVV10 finite-difference Γ-point phonons with their ground state (12 atoms, 72 k-points): 4.3 min on 16 vCPUs (Intel Xeon).", "r²SCAN DFPT permittivity and Born charges with their ground state (12 atoms, 72 k-points, further k-points of its own for the field's response): 3.6 min on 16 vCPUs (Intel Xeon).", "r²SCAN+rVV10 single point with band energies, 8 runs (12 atoms, 72 k-points): from 9 s (bands at 30 k-points) to 27 s (bands at 393 k-points) on 16 vCPUs (Intel Xeon), summing to 1.9 min.", "Together these used 2.6 vCPU-hours."]}}